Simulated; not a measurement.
{"formula": "Ba6BiI5", "space_group": "C2/m", "property": "orbital make-up of the electronic states", "method": {"name": "r²SCAN+rVV10, with Löwdin's projections of the states", "program": "our DFT code", "known_error": "In our tests on 61 crystals, our DFT code and VASP agreed within 0.05 eV on a centre and 1 point on a share nine times in ten, but another choice of orbitals often changes a share by 10 to 60% of itself, and typically moves a centre by 0.1 eV, or by 0.3 for an early metal's d and 0.7 for a metal's p."}, "notes": ["Our DFT code projects the states on free atoms' orbitals, made orthogonal by Löwdin's method, and our own script averages over energy, so counts and shares are approximate.", "A shell's centre is the mean energy of the middle 80% of its filled states, over all its element's atoms, and its marks are the means around their 10% and 90% points. Its count includes its share of the bonds, so a formally empty shell has one too.", "Energies are from the Fermi level, and states are counted down to −17 eV. A shell may have gaps between its marks, so its centre is a mean and needn't be a level. Weight in a distant band can pull a mark far out, and the centre too.", "Densities of states are of both spins, and are converged to about 5%, except beside narrow peaks and in dips. Those at the Fermi level are averaged over about 0.1 eV, so beside a steep edge they take in its tail.", "The rest of the states lies in shells that aren't named, such as most elements' outer s, or in no orbital, as between the atoms. Most metals' empty p shells aren't projected on, so their neighbours' counts and shares take in part of that weight.", "The empty d shell of Ba is projected on for the shares, and not for the counts.", "The d shell of Ba is wide enough to take in part of the neighbours' states, so its weight at the Fermi level can be too high.", "These states are calculated without spin–orbit coupling, which would split Ba 5p, Bi 6p and I 5p."], "values": {"filled_shells": {"Ba 5p": {"electrons_per_atom": 6.0, "centre_eV": -15.17, "lower_mark_eV": -15.7, "upper_mark_eV": -14.7}, "Bi 6s": {"electrons_per_atom": 1.8, "centre_eV": -10.65, "lower_mark_eV": -11.5, "upper_mark_eV": -10.6}, "Bi 6p": {"electrons_per_atom": 4.9, "centre_eV": -2.2, "lower_mark_eV": -2.7, "upper_mark_eV": -2.1}, "I 5p": {"electrons_per_atom": 5.7, "centre_eV": -5.68, "lower_mark_eV": -6.2, "upper_mark_eV": -5.3}}, "states_at_the_fermi_level_per_eV_per_atom": 0.54, "mean_states_per_eV_per_atom_in_ranges_from_the_fermi_level": {"−1.5 to 0 eV": 0.22, "−0.3 to 0 eV": 0.49, "0 to 0.3 eV": 0.64, "0 to 1.5 eV": 0.89}, "shares_at_the_fermi_level_percent": {"Ba 5d": 83, "I 5p": 3, "Bi 6p": 2, "the rest": 12}, "states_at_the_fermi_level_per_eV_per_atom_of_its_element": {"Ba 5d": 0.9, "Bi 6s": 0.008, "Bi 6p": 0.099, "I 5p": 0.043}}, "structure": {"cell": {"a": 8.55, "b": 14.795, "c": 8.543, "beta": 109.43}, "sites": [["Ba", "4i", 0.2441, 0, 0.7529], ["Ba", "8j", 0.2446, 0.1632, 0.2442], ["Bi", "2a", 0, 0, 0], ["I", "2d", 0, 0.5, 0.5], ["I", "4g", 0, 0.3336, 0], ["I", "4h", 0, 0.1688, 0.5]], "relaxed_in": "r²SCAN+rVV10", "starting_structure": "a calculated one from the Alexandria database"}, "ground_state": {"method": "r²SCAN+rVV10", "program": "our DFT code", "energy_above_hull_meV_per_atom": 1, "magnetic_order": "none"}, "notes_on_the_results": {"notes": ["Within 1.5 eV of the Fermi level the density of states, per eV and atom and averaged over about 0.1 eV, is highest (1.34) at the upper end of that range. Unaveraged, it is under 0.002, as in a gap or a very light band, from about −2.08 to −1.13 eV."]}, "run_times": {"this_property": ["Our DFT code, r²SCAN+rVV10 single point with density of states, 2 runs (12 atoms, 5×5×5 k-mesh, 800-point k-mesh for the density of states): 2.8 to 3.1 min each on 16 vCPUs (Intel Xeon).", "Of these, the runs added for the analysis of the shells (methods run: r²SCAN+rVV10) used 50 vCPU-minutes.", "Of these, the runs added for the analysis of the Fermi level (methods run: r²SCAN+rVV10) used 45 vCPU-minutes.", "A calculation may also rest on runs that weren't added for it."]}}